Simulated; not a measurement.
{"formula": "KScSnF6", "space_group": "P3", "property": "relaxed structure and formation energy", "method": {"name": "r²SCAN", "program": "dft", "known_error": "On oxides and halides in our tests, it missed measured formation enthalpies by 0.07 eV per atom and volumes by 1% on average. Its competing phases and elements may have used any of our builds. Put on one zero, their energies agreed within 0.13 meV per atom in nine of ten, but about one magnetic run in fifty ended in another state."}, "notes": ["The values with spin–orbit coupling rest on a further run, with no atom moved. All the others leave it out.", "The hull is built from a list of measured and predicted phases of these elements, in the same method. Most of those were relaxed by a learned potential and then loosely by DFT, which in a few left the potential's cell as it was.", "In our tests the cohesive energies of 22 transition metals missed by 0.4 eV per atom on average, and a compound carries its elements' errors in proportion.", "A label such as F1 counts that element's sites, in the structure's order.", "Our list of phases has no other structure of this formula, so none was compared.", "The gap of a halide in r²SCAN is typically 25 to 35% too narrow, by our tests."], "values": {"formation_energy_eV_per_atom": -3.341, "energy_above_hull_meV_per_atom": 76, "cohesive_energy_eV_per_atom": 4.83, "band_gap_eV": 4.92, "gap_is_direct": false, "least_direct_gap_eV": 5.12, "density_g_per_cm3": 3.66, "volume_Å3_per_atom": 15.97, "magnetic_order": "none", "formation_energy_with_spin_orbit_eV_per_atom": -3.337, "band_gap_with_spin_orbit_eV": 4.88, "least_direct_gap_with_spin_orbit_eV": 5.09, "dimensions_of_bonding": 3, "is_polar": true, "nearest_neighbours_Å": {"Sc–F": 1.97, "Sn–F": 2.22, "K–F": 2.64}, "neighbours": {"K": "12 F (6 at 2.64 to 2.75 and 6 at 3.34 to 3.39 Å) [distorted KF₁₂ anticuboctahedron]", "Sc": "6 F (3 at 1.97 and 3 at 2.09 Å) [ScF₆ octahedron, angles 81 to 98°]", "Sn": "6 F (3 at 2.22 and 3 at 2.63 Å)", "F1": "1 Sc at 1.97 Å, 1 Sn at 2.63 Å and 2 K at 2.64 and 3.34 Å", "F2": "1 Sc at 2.09 Å, 1 Sn at 2.22 Å (Sc–F–Sn 107°) and 1 K at 2.75 Å"}, "shortest_distances_of_other_pairs_Å": {"Sc–Sn": 3.46, "K–Sc": 3.87}, "lowest_mixture_of_other_formulas": [{"formula": "KSc2F7", "space_group": "Cmmm", "share_of_atoms": 0.556, "formation_energy_eV_per_atom": -4.063, "structure_is_from": "the Materials Project"}, {"formula": "KSn2F5", "space_group": "P1", "share_of_atoms": 0.444, "formation_energy_eV_per_atom": -2.61, "structure_is_from": "the Materials Project"}], "energy_above_that_mixture_meV_per_atom": 76}, "structure": {"cell": {"a": 5.938, "c": 4.707}, "sites": [["K", "1a", 0, 0, 0], ["Sc", "1b", "1/3", "2/3", 0.3819], ["Sn", "1c", "2/3", "1/3", 0.4774], ["F", "3d", 0.1064, 0.7601, 0.5955], ["F", "3d", 0.4526, 0.0156, 0.1655]], "relaxed_in": "r²SCAN", "before_relaxation": {"source": "a calculated one from the Alexandria database", "space_group": "P3", "cell": {"a": 6.022, "c": 5.195}, "sites": [["K", "1a", 0, 0, 0], ["Sc", "1b", "1/3", "2/3", 0.4429], ["Sn", "1c", "2/3", "1/3", 0.5131], ["F", "3d", 0.086, 0.7251, 0.6497], ["F", "3d", 0.4216, 0.0001, 0.2365]]}}, "notes_on_the_results": {"notes": ["DFT reaches this structure both by itself and after a learned potential has taken the relaxation's first steps. No distortion of lower symmetry was looked for, except any that an order of spins or orbitals brings, so the crystal may be unstable against one.", "Through its 6 F, Sc shares edges with 3 Sn. Through its 6 F, Sn shares edges with 3 Sc. That count leaves out K.", "The formation energy is relative to bcc K, hcp Sc (ferromagnetic in r²SCAN, unlike the real metal; the moments lower that metal by about 40 meV per Sc atom), grey Sn and F₂ molecules.", "No moments survive from a start with parallel spins.", "The band gap is indirect, from a point near k = (0.67, −0.33, 0.49) to M. The least direct gap lies at M. Here k is in the reciprocal axes of the conventional cell."]}, "run_times": {"relaxation_and_ground_state": ["The learned potential PET-MAD, first guess at the structure, which DFT may not use (9 atoms): 13 s on 4 vCPUs (AMD EPYC).", "r²SCAN single point, 4 runs (9 atoms): from 9 s (48 k-points) to 16 s (324 k-points) on 4 vCPUs (Intel Xeon), summing to 52 s.", "r²SCAN relaxation, 3 runs (9 atoms): from 9 s (48 k-points, 2 steps) to 19 s (80 k-points, 8 steps) on 4 vCPUs (Intel Xeon), summing to 45 s.", "r²SCAN single point with band energies, 2 runs (9 atoms, 80 k-points): 8 s (bands at 14 k-points) and 23 s (bands at 75 k-points) on 4 vCPUs (Intel Xeon).", "r²SCAN+SOC single point with band energies (9 atoms, 48 k-points, bands at 10 k-points): 20 s on 4 vCPUs (Intel Xeon).", "Together these used 11 vCPU-minutes."]}}